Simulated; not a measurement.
{"formula": "MgF2", "space_group": "Pbcn", "property": "lattice thermal conductivity", "of": {"temperature_K": 300}, "method": {"name": "the phonons' Boltzmann equation with three-phonon, four-phonon and isotope scattering, and wave-like tunnelling between branches, on forces from r²SCAN", "program": "The DFT code, phono3py 4.13 and FourPhonon 1.3, with our own scripts for the force constants", "known_error": "In our test of r²SCAN near 300 K on 44 crystals that are bonded in three dimensions, it lay typically 13% above single crystals' measured values and 50% above polycrystals', and one in ten was off by a factor of 2."}, "notes": ["The conductivity is a mean over directions, for the perfect lattice as it is at 0 K, whether or not that survives to this temperature.", "The force constants were fitted to the forces in 118 randomly displaced supercells, with Born charges found by perturbation theory with r²SCAN.", "The strongest bonds set the cubic forces' share, which says little of a loosely held atom.", "The carriers' medians are weighted by the heat that each mode carries, and that of the free path needn't be the product of the other two. These medians follow whichever modes still carry the heat, so more scattering can raise them.", "Branches are counted from the lowest at each wavevector.", "The phonons' mesh has 729 wavevectors, and a listed mode's share of the heat is that of all its equivalent wavevectors together. The modes nearest Γ also stand for the longer waves that the mesh misses, so their shares, and those of the lowest frequencies, depend on the mesh.", "Tunnelling between branches is in the conductivity, and is left out of the shares of the heat and of the medians. Tunnelling isn't calculated again for any figure in grains, with one isotope or without four-phonon scattering.", "The grains' walls are taken to scatter every phonon.", "Wavevectors q are in the reciprocal axes of the conventional cell.", "The remaining notes are on the crystal's structure and ground state.", "The gap of a halide in r²SCAN is typically 25 to 35% too narrow, by our tests."], "values": {"conductivity_W_per_m_K": 14, "conductivity_by_axis_W_per_m_K": {"a": 12, "b": 14, "c": 17}, "isotopically_pure_conductivity_W_per_m_K": 14, "conductivity_in_100_nm_grains_W_per_m_K": 11, "lattice_thermal_diffusivity_mm2_per_s": 4.6, "isochoric_heat_capacity_MJ_per_m3_K": 3.12, "heat_carriers": {"median_free_path_nm": 19, "median_speed_km_per_s": 3.4, "median_lifetime_ps": 5.4, "percent_of_heat_capacity_that_carries_half_the_heat": 3.3}, "frequency_below_which_heat_is_carried_cm-1": {"50%": 123, "90%": 315}, "percent_of_heat_by_frequency_cm-1": {"0 to 50": 12, "50 to 100": 26, "100 to 150": 24, "150 to 200": 10, "200 to 250": 9, "250 to 300": 8, "300 to 350": 4, "350 to 400": 3, "over 400": 3}, "percent_of_heat_by_branch": {"1": 26, "2": 17, "3": 19, "4": 3, "5": 2, "6": 2, "7 to 36": 31}, "modes_that_carry_the_most_heat": [{"branch": 3, "at": "q = (0, 0, 1/9)", "equivalent_wavevectors": 2, "frequency_cm-1": 54, "speed_km_per_s": 7.3, "lifetime_ps": 29, "percent_of_heat": 1.8}, {"branch": 3, "at": "q = (1/9, 0, 0)", "equivalent_wavevectors": 2, "frequency_cm-1": 52, "speed_km_per_s": 6.4, "lifetime_ps": 32, "percent_of_heat": 1.8}, {"branch": 3, "at": "q = (0, 1/9, 0)", "equivalent_wavevectors": 2, "frequency_cm-1": 48, "speed_km_per_s": 7.1, "lifetime_ps": 29, "percent_of_heat": 1.5}, {"branch": 3, "at": "q = (0, 1/9, 1/9)", "equivalent_wavevectors": 4, "frequency_cm-1": 71, "speed_km_per_s": 7.0, "lifetime_ps": 16, "percent_of_heat": 1.5}, {"branch": 1, "at": "q = (1/9, 1/9, 0)", "equivalent_wavevectors": 4, "frequency_cm-1": 34, "speed_km_per_s": 3.3, "lifetime_ps": 60, "percent_of_heat": 1.4}, {"branch": 1, "at": "q = (1/9, 1/9, 1/9)", "equivalent_wavevectors": 8, "frequency_cm-1": 44, "speed_km_per_s": 3.6, "lifetime_ps": 27, "percent_of_heat": 1.3}, {"branch": 3, "at": "q = (1/9, 1/9, 1/9)", "equivalent_wavevectors": 8, "frequency_cm-1": 94, "speed_km_per_s": 6.8, "lifetime_ps": 7.7, "percent_of_heat": 1.3}, {"branch": 3, "at": "q = (1/9, 0, 1/9)", "equivalent_wavevectors": 4, "frequency_cm-1": 79, "speed_km_per_s": 6.9, "lifetime_ps": 11, "percent_of_heat": 1.1}], "heat_capacity_weighted_anharmonic_linewidth_percent_of_frequency": 1.1, "cubic_forces_at_classical_thermal_displacements_percent_of_harmonic": 17, "four_phonon_percent_of_heat_carrying_phonons_scattering": 7, "tunnelling_percent_of_conductivity": 4}, "measured": ["Measured on MgF2 (P42/mnm): thermal conductivity 0.151 W/(cm K) (293 K).", "Measured on MgF2 (P42/mnm): thermal conductivity 21 W/(m K) (single crystal, in the basal plane).", "Measured on MgF2 (P42/mnm): thermal conductivity 30 W/(m K) (single crystal, along c).", "Measured on MgF2 (P42/mnm): thermal conductivity 15 W/(m K) (293 K).", "Measured on MgF2 (P42/mnm): thermal conductivity 14.7 W/(m K) (ceramic, 300 K, hot pressed).", "Measured on MgF2 (P42/mnm): thermal conductivity 0.21 W/(cm K) (single crystal, along c, at 273 or 293 K)."], "structure": {"cell": {"a": 4.582, "b": 5.554, "c": 5.045}, "sites": [["Mg", "4c", 0, 0.1565, 0.25], ["F", "8d", 0.2297, 0.1151, 0.5822]], "relaxed_in": "r²SCAN", "starting_structure": "a calculated one from the Materials Cloud three-dimensional crystals database, as copied in the data set Massive Atomic Diversity"}, "ground_state": {"method": "r²SCAN", "program": "dft", "energy_above_hull_meV_per_atom": 7, "magnetic_order": "none"}, "notes_on_the_results": {"notes": ["The conductivity would be 7% higher without four-phonon scattering, and unchanged in the relaxation-time approximation.", "Our own correction for the longest sound waves, which phono3py's mesh samples poorly, gives 8% of the conductivity.", "A separate calculation of its harmonic spectrum, by frozen waves, found no imaginary mode at its own wavevectors.", "The remaining notes are on the crystal's structure and ground state.", "The crystal lies 7 meV per atom above another structure of this formula, one from the Materials Project in space group P4_2/mnm."]}, "run_times": {"this_property": ["Drawing of randomly displaced supercells: 2 s on 4 vCPUs (Intel Xeon).", "r²SCAN single point, 40 runs: from 5 s (48 atoms, 12 k-points) to 12 s (60 atoms, 12 k-points) on 16 vCPUs (AMD EPYC), summing to 5.1 min.", "r²SCAN single point, 82 runs: from 7 s (36 atoms, 2×2×2 k-mesh) to 19 s (60 atoms, 6 k-points) on 4 vCPUs (AMD EPYC), summing to 16 min.", "r²SCAN DFPT permittivity and Born charges with their ground state (12 atoms, 72 k-points, further k-points of its own for the field's response): 6 s on 16 vCPUs (AMD EPYC).", "phono3py and FourPhonon, phonon Boltzmann transport with three-phonon scattering and randomly sampled four-phonon processes, after a fit of force constants to given forces (12 atoms, 729 three-phonon q-points): 3.6 min on 16 vCPUs (AMD EPYC).", "Together these used 3.5 vCPU-hours."]}}